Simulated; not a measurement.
{"formula": "AuGa", "space_group": "I4/mcm", "property": "Mössbauer parameters", "of": {"nucleus": "197Au"}, "method": {"name": "r²SCAN", "program": "dft", "known_error": "Those of linear gold(I) were 11 to 38% too small, and those of square-planar gold(III) up to 1.9 mm/s off, most of all where the measured one is near zero."}, "notes": ["Spin–orbit coupling is left out, which can move the gradients at and beside Au. In our tests it moved some heavy elements' by next to nothing, and Bi's in Bi₂Se₃ by over half.", "The line was fitted to shifts from −1.47 to +2.45 mm/s, so one outside that range may be further off."], "structure": {"cell": {"a": 8.728, "c": 4.887}, "sites": [["Au", "8h", 0.1831, 0.6831, 0], ["Ga", "8h", 0.3893, 0.8893, 0]], "relaxed_in": "r²SCAN", "starting_structure": "a calculated one from the Alexandria database"}, "values": {"sites": {"Au": {"isomer_shift_mm_per_s": null, "quadrupole_splitting_mm_per_s": 4.11, "Vzz_1e21_V_per_m2": 38.5, "asymmetry": 0.18, "Vzz_axis": "at right angles to c"}}}, "ground_state": {"method": "r²SCAN", "program": "dft", "energy_above_hull_meV_per_atom": 67, "magnetic_order": "none"}, "notes_on_the_results": {"notes": ["The parameters are for atoms at rest. Velocities are for the γ ray of 77.3 keV. The splitting has the sign of eQVzz, for the ground level's tabulated quadrupole moment Q of +547 mb (Stone, IAEA, INDC(NDS)-0833, 2021).", "At Au the isomer shift comes out as +3.30 mm/s.", "By Löwdin's projections in the DFT code, Au's d orbitals hold 9.60 electrons, and dxy + dx²−y² − (dxz + dyz)/2 − dz² is −0.14, with z along the axis of Vzz. These counts move charge from anions to cations, so they compare only between sites with like neighbours, and to about 0.03 electron. A positive imbalance makes Vzz more positive, but uneven p orbitals, which aren't counted, often outweigh it.", "The isomer shift is against a source in Pt, from the density at the nucleus by a straight line that is fitted to the measured shifts of 12 sites. It misses those by nearly a fifth of their range, so the shift isn't given as a value.", "The remaining notes are on the crystal's structure and ground state.", "The crystal lies 67 meV per atom above another structure of this formula, a measured one (COD 9008926) in space group Pnma."]}, "run_times": {"this_property": ["r²SCAN single point with electric field gradients (8 atoms, 2,592 k-points): 2.5 min on 4 vCPUs (Intel Xeon).", "r²SCAN single point with electric field gradients on a coarser k-mesh as a check (8 atoms, 1,215 k-points): 50 s on 4 vCPUs (Intel Xeon).", "r²SCAN single point (8 atoms, 500 k-points): 21 s on 4 vCPUs (Intel Xeon).", "Together these used 15 vCPU-minutes."]}}